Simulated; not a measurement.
{"formula": "Ag3CuF6", "space_group": "R-3", "property": "relaxed structure and formation energy", "method": {"name": "r²SCAN", "program": "dft", "known_error": "On oxides and halides in our tests, it missed measured formation enthalpies by 0.07 eV per atom and volumes by 1% on average. Its competing phases and elements may have used any of our builds. Put on one zero, their energies agreed within 0.13 meV per atom in nine of ten, but about one magnetic run in fifty ended in another state."}, "notes": ["A learned potential took the relaxation's first steps, and DFT finished it. No distortion of lower symmetry was looked for, except any that an order of spins or orbitals brings, so the crystal may be unstable against one.", "The hull is built from a list of measured and predicted phases of these elements, in the same method. Most of those were relaxed by a learned potential and then loosely by DFT, which in a few left the potential's cell as it was.", "In our tests the cohesive energies of 22 transition metals missed by 0.4 eV per atom on average, and a compound carries its elements' errors in proportion.", "A label such as Cu1 counts that element's sites, in the structure's order.", "The formation energy is relative to fcc Ag, fcc Cu and F₂ molecules.", "Its gap is called direct or indirect in the zone of the magnetic cell, which is twice as large as the crystal's primitive cell and folds its bands.", "r²SCAN can choose the wrong magnetic order, or give one to a crystal that really has none."], "caution": "Some of these results are doubtful; see the notes after them.", "values": {"formation_energy_eV_per_atom": -1.419, "energy_above_hull_meV_per_atom": 25, "cohesive_energy_eV_per_atom": 3.2, "band_gap_eV": 0.67, "gap_is_direct": false, "least_direct_gap_eV": 0.7, "density_g_per_cm3": 5.75, "volume_Å3_per_atom": 14.47, "magnetic_order": "antiferromagnetic", "kind_of_order_is_decided_in_this_method": true, "net_moment_μB_per_formula_unit": 0.0, "dimensions_of_bonding": 3, "is_polar": false, "nearest_neighbours_Å": {"Cu–F": 1.93, "Ag–F": 2.33}, "neighbours": {"Ag": "6 F at 2.33 to 2.52 Å", "Cu1": "6 F at 1.93 Å [CuF₆ octahedron]", "Cu2": "6 F at 1.93 Å [CuF₆ octahedron]", "F1": "1 Cu at 1.93 Å and 3 Ag (1 at 2.33, 1 at 2.40 and 1 at 2.52 Å)", "F2": "1 Cu at 1.93 Å and 3 Ag (1 at 2.33, 1 at 2.44 and 1 at 2.47 Å)"}, "shortest_distances_of_other_pairs_Å": {"Ag–Cu": 3.34, "Ag–Ag": 3.46}, "lowest_mixture_of_other_formulas": [{"formula": "Ag2CuF4", "space_group": "P2_1/c", "share_of_atoms": 0.525, "formation_energy_eV_per_atom": -1.465, "structure_is_from": "our own calculations"}, {"formula": "Ag3CuF8", "space_group": "R-3m", "share_of_atoms": 0.3, "formation_energy_eV_per_atom": -1.467, "structure_is_by_analogy": true}, {"formula": "Ag3F4", "space_group": "I-42d", "share_of_atoms": 0.175, "formation_energy_eV_per_atom": -1.241, "structure_is_by_analogy": true}], "energy_above_that_mixture_meV_per_atom": 7}, "structure": {"cell": {"a": 9.655, "c": 10.754}, "sites": [["Ag", "18f", 0.0393, 0.2802, 0.2024], ["Cu", "3a", 0, 0, 0], ["Cu", "3b", 0, 0, 0.5], ["F", "18f", 0.0162, 0.1736, 0.4007], ["F", "18f", 0.0226, 0.1729, 0.8962]], "relaxed_in": "r²SCAN", "before_relaxation": {"source": "a calculated one from the Alexandria database", "space_group": "R-3", "cell": {"a": 9.756, "c": 11.099}, "sites": [["Ag", "18f", 0.0373, 0.2766, 0.2062], ["Cu", "3a", 0, 0, 0], ["Cu", "3b", 0, 0, 0.5], ["F", "18f", 0.0125, 0.1767, 0.402], ["F", "18f", 0.0164, 0.1728, 0.8952]]}}, "notes_on_the_results": {"notes": ["In a separate calculation of its elastic constants at 0 K, a strain lowered the structure's energy, so it came out mechanically unstable. These values are for it undistorted.", "Through its 6 F, Ag shares edges with 4 Ag and 2 Cu, and corners with 4 Ag (Ag–F–Ag 108 to 127°) and 2 Cu. Through its 6 F, each Cu shares edges with 6 Ag, and corners with 6 Ag.", "The crystal lies 25 meV per atom above another structure of this formula, one from OQMD in space group P2_1/c. That structure has a formation energy of −1.444 eV per atom and 13.4 Å³ per atom, and is listed with 20 atoms in its primitive cell. On its own mesh of k-points, that structure's gap is 0.6 eV in r²SCAN (a full calculation may find another magnetic order, and a gap that differs by about 1 eV).", "Without a U, the gap in r²SCAN of a compound with moments on an open d shell can be several times too narrow."]}, "run_times": {"relaxation_and_ground_state": ["The learned potential PET-MAD, first guess at the structure, which DFT may not use (20 atoms): 10 s on 4 vCPUs (Intel Xeon).", "r²SCAN single point, 2 runs (20 atoms): 11 s (81 k-points, light settings) and 21 s (54 k-points, spin-polarised) on 4 vCPUs (AMD EPYC).", "r²SCAN single point, 14 runs (spin-polarised): from 6 s (20 atoms, 81 k-points, light settings) to 2.0 min (80 atoms, 32 k-points) on 16 vCPUs (AMD EPYC), summing to 8.9 min.", "r²SCAN relaxation (20 atoms, 81 k-points, spin-polarised, 5 steps): 18 s on 16 vCPUs (AMD EPYC).", "r²SCAN single point with band energies, 2 runs (40 atoms, 4×4×4 k-mesh, spin-polarised): 59 s (bands at 16 k-points) and 99 s (bands at 40 k-points) on 16 vCPUs (AMD EPYC).", "Together these used 3.2 vCPU-hours."]}}